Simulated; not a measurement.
{"formula": "NiWO4", "space_group": "P2/c", "property": "core-level shift in X-ray photoemission", "of": {"line": "W 4f", "reference": "tungsten, in space group 229"}, "method": {"name": "r²SCAN without a U or spin–orbit coupling, with a core electron taken out of one atom in a supercell of 96 atoms, and the valence electrons relaxed (ΔSCF). Our own script subtracts the reference crystal's result", "program": "VASP 6.6.1, with our DFT code and pydefect 0.10.1 for a charged supercell's images", "known_error": "Our only tests on magnets were ten lines of Fe, Co, Ni, NiO, Co₃Sn₂S₂, CuBi₂O₄ and VN (to which r²SCAN gives moments), of which divalent Cu's lay 1.5 eV below the measured one, and the others from 0.7 below to 0.4 above, while in ionic oxides without moments most lines were about 1 eV too high."}, "notes": ["The hole leaves the supercell charged. The screening part includes a correction of +0.38 eV for its periodic images, with the electrons' permittivity of 5.2 to 5.8 that our DFT code gives in PBEsol+U.", "Counted from the valence band's top, as the known error's measurements of such crystals are too, a shift tells as much of that top as of the atom's charge. Counted from the Fermi level, as most spectra are, the line would lie higher by up to that top's real distance from the conduction band. The top is r²SCAN's, whose error differs between kinds of state, so a small shift between two crystals with unlike tops may be the functional's.", "A positive shift is a higher binding energy than the reference's. The initial-state part is from the level's depth in the ground state, and the screening part is positive where the hole is screened less well than in the reference. Satellites, vibrations and surfaces are left out.", "The level's depth is from the crystal's own cell, and the screening part from two runs of the supercell with the same settings, with the hole and without. There the hole's atom is a species of its own, and the others may have softer PAW files.", "The reference was calculated at its measured structure.", "The remaining notes are on the crystal's structure and ground state.", "In our tests on oxides of divalent Mn or Ni, the gap in r²SCAN with a U was mostly too narrow, by up to 1.8 eV.", "r²SCAN+U can choose the wrong magnetic order, or give one to a crystal that really has none."], "structure": {"cell": {"a": 4.611, "b": 5.674, "c": 4.918, "beta": 89.97}, "sites": [["Ni", "2e", 0, 0.158, 0.25], ["W", "2f", 0.5, 0.6799, 0.25], ["O", "4g", 0.2421, 0.1227, 0.5967], ["O", "4g", 0.2809, 0.392, 0.068]], "relaxed_in": "r²SCAN+U (U = 2.4 eV on Ni and 3 eV on W)", "starting_structure": "a measured one from the Crystallography Open Database"}, "values": {"binding_energy_from_the_valence_band_top_eV": 33.29, "binding_energy_shift_eV": 1.89, "initial_state_part_eV": 0.71, "screening_part_eV": 1.19, "counted_from": "the valence band's top", "reference_counted_from": "the Fermi level"}, "ground_state": {"method": "r²SCAN+U", "program": "our DFT code", "energy_above_hull_meV_per_atom": 0, "magnetic_order": "antiferromagnetic"}, "notes_on_the_results": {"notes": ["The spins were started in the crystal's antiferromagnetic order, but without its U. The reference, tungsten, is calculated with no moments allowed, so any shift includes what the moments themselves do."]}, "run_times": {"this_property": ["Our DFT code, PBEsol+U DFPT permittivity and Born charges with their ground state (24 atoms, 72 k-points, spin-polarised): 6.8 min on 16 vCPUs (AMD EPYC).", "pydefect, image-charge correction: 1 s on 4 vCPUs (AMD EPYC).", "Its runs, timed or not, include those on its reference."]}}